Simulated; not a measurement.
{"property": "core-level binding energies and their shifts (XPS)", "surface": "hydroxylated monoclinic HfO₂(-111), with 2.3 terminal OH and 2.3 bridging OH per nm²", "species": "MeOH (methanol), adsorbed whole. Its O is bonded to 1 Hf of the surface. It donates 1 hydrogen bond.", "structure_from": "r²SCAN+rVV10 in our DFT code relaxed it, after a search with a learned potential. It's the lowest structure found in which the adsorbate stays whole, and its reactions, which may lead lower, weren't searched for. In that functional it lies at -1.45 eV from the clean slab and the free adsorbate.", "series": ["Core levels after adsorption of water and the alcohols, ROH, on hydroxylated monoclinic HfO₂(-111), with 2.3 terminal OH and 2.3 bridging OH per nm², changing the group R", "Core levels after adsorption of MeOH on hydroxylated crystalline oxides, changing the oxide", "Core levels after adsorption of MeOH on hydroxylated HfO₂, changing its form and face", "Core levels after adsorption of MeOH on the metals, nitrides and oxides that meet in selective deposition, changing the surface", "Core levels after adsorption of MeOH on monoclinic HfO₂(-111), changing how the surface is ended"], "slab": "The slab was cut from the bulk crystal, with 3 trilayers, of which the lowest is held. Water was split on it, at places that were sought with the learned potential PET-MAD and ranked in r²SCAN+rVV10. Its back has the same ending, which is held too. Here its cell has 16 H, 79 O, 36 Hf and C in all, on 1.31 nm², which makes 0.76 of the added species per nm². A terminal OH can lean over to bridge two Hf at almost no change of energy, so an adsorbate can move it. On the like face of ZrO₂ every OH is bridging.", "definition": "A binding energy is the energy that takes one electron out of that atom's core shell, with the other electrons relaxed and the nuclei held, as in the main line of an X-ray photoelectron spectrum (XPS). It counts from the clean face's vacuum level, with the substrate's own lines held where they are on the clean face, as spectra are aligned in practice. A measured spectrum counts from the sample's Fermi level, and so lies several eV lower, so it's the distances between the lines here, the substrate's included, that compare with one. A shift is this line less the other, so that a positive one is a higher binding energy. Its initial-state part is the change in the depth of the shell's Kohn–Sham level without a hole, and its final-state part is the rest, which is negative where the hole is better screened. Satellites, multiplets and vibrations are left out.", "method": "Plane-wave PAW DFT in VASP 6.6.1, in r²SCAN, HSE06 and PBEsol, all on that one structure, with a cutoff of 450 eV, real-space projectors, Gaussian smearing of 0.05 eV, the Γ point, and the Coulomb kernel cut off across the vacuum. The PAW files are H, O, Hf_sv_GW and C. Each energy is the difference of two self-consistent total energies, with and without the hole (ΔSCF). The hole is spherical and has no spin, and the rest of the core is frozen. The runs have no spin. The electron leaves the slab. Our own classical correction turns the thin slab, with a hole in every cell, into a thick solid with one hole. It treats the hole as a charge in a layered dielectric (after Komsa and Pasquarello, Phys. Rev. Lett. 110, 095505, 2013), whose permittivity is the slab's own answer to a field in r²SCAN. With a hole the bands' fillings are held, with few or no empty bands, so VASP's warnings of too few bands and of their order are expected. The energy is minimised until a step gains under 3 meV, or for at most 16 steps (twice, if those still gain over 30), in PBEsol from the ground state's orbitals, and then in each other functional from the last one's. That aims at the state which grows out of the ground state, though where the hole pulls an empty level down, electrons can drift into it. Charges are Bader's, from critic2, and count the hole's own. They're only a rough guide to a shift, since a hole makes its atom's basin swell, and the border between two atoms of one element moves easily. So a species' gain of Bader electrons overstates what the hole draws from the slab, most of all where its atom is bonded to the surface. A bond here is a distance within about 0.4 Å of the sum of two covalent radii.", "scale": "The calculation gives only differences, so each functional is made to match one measured line of each element, which no shift depends on: O 1s at 539.9 eV in H2O gas (as given by Ozaki et al., 2016); C 1s at 290.84 eV in CH4 gas (as given by Wang and Chong, 2025); Hf 4f7/2 at 14.2 eV from the Fermi level in hafnium (as given by the X-Ray Data Booklet), with HSE06 made to match r²SCAN on HfCl4 gas instead. ", "known_errors": "Our lab check was on OH, water and small molecules on oxides, half of them on TiO₂. r²SCAN missed 14 measured shifts between two lines of one element in one sample by 0.30 eV on average, or 11% of their mean size (HSE06 by 0.31 eV and PBEsol by 0.29 eV), and by 1.1 at most, and had the right sign in 14 of the 14 of 0.2 eV or more. It missed 4 distances between lines of unlike elements by 0.34 eV on average, or 0.16% (HSE06 by 0.26 eV and PBEsol by 0.53 eV), and by 0.5 at most. That met our own marks. It had no case like this one, with such a species on this sort of substrate, so these values' errors may be larger. A transition metal's own line in a compound is less sure: r²SCAN missed 6 measured shifts of Ti, Cr, Fe and Co between gases by 0.45 eV on average, or 18% (HSE06 by 0.30 eV). The scale of Hf is set in a metallic crystal, and carries over to other materials less well. On such scales r²SCAN's binding energies of gases were off from measurements by -0.1 to +0.1 eV for Sn, -1.2 to -0.3 eV for Ti, -1.1 to -0.3 eV for Cr, +0.3 to +0.4 eV for Fe and +0.2 to +0.9 eV for Co (at most 0.3%), and no other element was tested. A distance between such a line and another element's has that error too, and shifts between like compounds should be surer. On the molecules by which we chose the PAW files, r²SCAN's shifts differed on average from those of all-electron PySCF, whose whole core relaxes, by 0.03 eV for O (2%; 8 molecules; 0.05 eV in the final-state part alone), 0.05 eV for C (1%; 10 molecules; 0.03 eV in the final-state part alone) and 0.04 eV for Hf (2%; 3 molecules; 0.25 eV in the final-state part alone). In tests on a few insulators and semiconductors, a line moved by 0.03 eV on average and 0.16 at most with the holes twice as far apart, at the same coverage (21 holes, in PBEsol); by 0.03 eV on average and 0.10 at most with a thicker slab (9 holes, in PBEsol); by 0.01 eV on average and 0.08 at most with a finer k-mesh (15 holes, in PBEsol); by 0.03 eV on average and 0.13 at most with a cutoff of 600 eV and exact projectors (9 holes, in r²SCAN). Between our thin slabs of one compound, the distance of the substrate's own lines from each other varies by up to about 0.4 eV (0.7 in SrTiO₃). No shift of a surface species from a free molecule was checked against measurements, and such a one also has the error of the face's vacuum level. The lines are for this coverage, and include the field of the species in the other cells. In three PBEsol tests outside metals, a quarter of the coverage moved a line by 0.14 to 0.37 eV, or 14 to 27% of the species' change to the vacuum level. A line also depends on its structure: bonds 0.02 Å shorter moved one molecule's Hf 4f by 0.22 eV.", "substrate": {"about": "Its own lines are of a hole on one atom near the clean slab's middle, which is only 5 Å under its outermost atoms, moved by their initial-state shifts to the mean of that element's atoms there.", "binding_energy_eV": {"Hf 4f7/2": {"r²SCAN": 21.33, "HSE06": 21.31, "PBEsol": 20.97}, "O 1s": {"r²SCAN": 535.2, "HSE06": 535.2, "PBEsol": 535.35}}, "standard_deviation_of_those_atoms'_levels_in_r²SCAN_eV": {"Hf": 0.05, "O": 0.21}, "electronic_permittivity_in_the_slab's_middle_in_r²SCAN": 4.5, "change_of_the_vacuum_level_from_the_clean_face's_in_r²SCAN_eV": -0.35}, "lines": [{"line": "O 1s", "atom": "O1", "which_is": "O in MeOH, bonded to H and C, and to Hf of the surface", "atoms_like_it_with_itself": 1, "bond_lengths_ang": {"H": [1.01], "C": [1.43], "surface Hf": [2.28]}, "hydrogen_bonds": ["donated to O, 1.61 Å from the H"], "height_over_the_clean_face's_outermost_heavy_atom_ang": 0.4, "binding_energy_eV": {"r²SCAN": 537.99, "HSE06": 538.0, "PBEsol": 538.0}, "shifts": [{"from": "the substrate's own line", "eV": {"r²SCAN": 2.78, "HSE06": 2.8, "PBEsol": 2.65}, "initial-state_part_in_r²SCAN_eV": 1.25, "final-state_part_in_r²SCAN_eV": 1.53}, {"from": "free MeOH's O bonded to H and C", "eV": {"r²SCAN": -1.11, "HSE06": -1.1, "PBEsol": -1.18}, "initial-state_part_in_r²SCAN_eV": 0.98, "final-state_part_in_r²SCAN_eV": -2.09}], "in_r²SCAN": {"bader_charge_without_and_with_the_hole_e": [-1.25, -0.76], "species'_gain_of_bader_electrons_with_the_hole": 0.19, "correction_for_the_hole's_images_already_included_eV": 2.59}}, {"line": "C 1s", "atom": "C2", "which_is": "C in MeOH, bonded to 3 H and O", "atoms_like_it_with_itself": 1, "bond_lengths_ang": {"H": [1.09, 1.09, 1.09], "O": [1.43]}, "height_over_the_clean_face's_outermost_heavy_atom_ang": 1.3, "binding_energy_eV": {"r²SCAN": 291.58, "HSE06": 291.62, "PBEsol": 291.47}, "shifts": [{"from": "free MeOH's C bonded to 3 H and O", "eV": {"r²SCAN": -0.93, "HSE06": -0.9, "PBEsol": -1.01}, "initial-state_part_in_r²SCAN_eV": 0.54, "final-state_part_in_r²SCAN_eV": -1.47}], "in_r²SCAN": {"bader_charge_without_and_with_the_hole_e": [0.49, -0.58], "species'_gain_of_bader_electrons_with_the_hole": 0.14, "correction_for_the_hole's_images_already_included_eV": 2.73}}, {"line": "Hf 4f7/2", "atom": "Hf3", "which_is": "surface Hf bonded to 6 O, and to O of the species", "atoms_like_it_with_itself": 1, "bond_lengths_ang": {"O": [2.06, 2.13, 2.13, 2.15, 2.17, 2.25], "species O": [2.28]}, "height_over_the_clean_face's_outermost_heavy_atom_ang": -1.8, "binding_energy_eV": {"r²SCAN": 21.5, "HSE06": 21.5, "PBEsol": 21.14}, "shifts": [{"from": "the substrate's own line", "eV": {"r²SCAN": 0.17, "HSE06": 0.19, "PBEsol": 0.16}, "initial-state_part_in_r²SCAN_eV": 0.09, "final-state_part_in_r²SCAN_eV": 0.08}], "in_r²SCAN": {"bader_charge_without_and_with_the_hole_e": [2.67, 2.81], "correction_for_the_hole's_images_already_included_eV": 2.26}}], "agreement_of_the_functionals": {"shifts_whose_sign_they_agree_on": 4, "shifts_whose_sign_they_disagree_on": 0, "their_mean_span": "0.09 eV, or 7% of the shifts' mean size"}, "clean_face's_top_atoms'_binding_energies_in_r²SCAN_eV": ["O bonded to H and Hf, 0.0 Å deep: 535.96", "Hf bonded to 7 O, 1.9 Å deep: 21.28", "Hf bonded to 7 O, 2.2 Å deep: 21.59", "O bonded to H and 2 Hf, 0.6 Å deep: 536.22", "O bonded to 3 Hf, 1.3 Å deep: 534.75", "O bonded to 3 Hf, 1.2 Å deep: 535.15", "Hf bonded to 6 O, 1.9 Å deep: 21.52", "O bonded to 4 Hf, 2.8 Å deep: 535.51", "O bonded to 3 Hf, 2.0 Å deep: 534.75", "O bonded to 3 Hf, 1.7 Å deep: 535.11", "O bonded to 3 Hf, 3.2 Å deep: 535.19"], "structure": {"about": "In Å, with z along the outward normal. The atoms with lines are numbered, and the rest of the species and the slab's nearest atoms follow.", "cell_ang": [[11.87, 0.0, 0.0], [-4.945, 11.033, 0.0], [0.0, 0.0, 23.0]], "atoms": ["O1 0.00 0.00 0.00", "C2 0.31 1.07 0.91", "Hf3 -0.60 0.26 -2.19", "H -0.59 1.65 1.06", "H 0.63 0.64 1.86", "H 1.08 1.72 0.49", "H 0.81 -0.59 -0.03", "O 2.17 -1.41 -0.36", "O -0.54 0.03 -4.24", "O 1.44 0.84 -2.22", "O -1.86 -1.36 -1.58", "O 0.52 -1.57 -2.34", "O -1.03 2.32 -1.70", "H -2.61 2.01 0.16", "O -2.66 0.70 -3.00", "H 2.95 -1.40 0.21", "O 1.61 3.44 -1.04", "H 1.44 -3.20 -0.61", "H 2.13 4.20 -0.64", "Hf 2.51 -1.01 -2.38", "O -3.40 2.06 -0.39", "Hf -2.30 0.83 -5.10", "Hf -3.62 -1.29 -2.62", "Hf -0.75 -3.16 -2.10", "Hf -3.10 2.66 -2.32", "O 0.93 -3.93 -1.02", "Hf 2.66 2.42 -2.64"]}, "run_times": ["the ground state of a slab in VASP, in PBEsol and then r²SCAN and then HSE06, with its answer to a field (132 atoms): 3,964 s on 16 vCPUs (Intel Xeon).", "a core hole of a slab in VASP, in PBEsol and then r²SCAN and then HSE06, 3 runs (132 atoms): 1,426 to 2,387 s each on 16 vCPUs (AMD EPYC, Intel Xeon)."]}